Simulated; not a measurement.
{"formula": "CaPb2Cl6", "space_group": "P4_2/mnm", "property": "refractive index and optical absorption", "method": {"name": "r²SCAN with spin–orbit coupling, by independent particles, with the shift that would give HSE06's gap without the coupling, and without excitons, local fields or phonons", "program": "dft", "known_error": "In our tests it missed 15 measured gaps of compounds of Tl, Pb or Bi by 0.4 eV on average, mostly too low, and eight refractive indices were 4% too high."}, "notes": ["Each transition is smeared by 0.1 eV, which limits how well an onset is placed.", "If this is a halide perovskite, its gap with the coupling is far too narrow: in our tests by 0.5 eV with germanium, and in static cubic cells by 1.1 to 2.1 with tin and 1.5 with lead.", "The remaining notes are on the crystal's structure and ground state.", "Without spin–orbit coupling, the gap in r²SCAN+rVV10 of a halide of Tl or Pb is typically about 10% too narrow.", "With spin–orbit coupling a gap in r²SCAN+rVV10 is usually too narrow, so it needn't be nearer the real one than the gap without."], "values": {"refractive_index_at_long_wavelengths": 1.92, "electronic_permittivity": 3.67, "refractive_index_at_589_nm": 1.98, "refractive_index_at_589_nm_by_polarisation": {"across c": 1.97, "along c": 2.02}, "birefringence_at_long_wavelengths": 0.049, "birefringence_at_589_nm": 0.049, "abbe_number": 18, "onset_of_direct_absorption_at_1_per_μm_eV": 3.93, "onset_above_band_gap_eV": 0.15, "onset_of_direct_absorption_at_10_per_μm_eV": 4.18, "direct_absorption_at_589_nm_per_μm": 0, "efficiency_of_an_ideal_solar_cell_0.5_μm_thick_by_direct_absorption_percent": 0.0}, "structure": {"cell": {"a": 6.584, "c": 12.983}, "sites": [["Ca", "2a", 0, 0, 0], ["Pb", "4e", 0, 0, 0.3336], ["Cl", "4f", 0.2934, 0.2934, 0], ["Cl", "8j", 0.3078, 0.3078, 0.3407]], "relaxed_in": "r²SCAN+rVV10", "starting_structure": "a calculated one from the Alexandria database"}, "ground_state": {"method": "r²SCAN+rVV10", "program": "dft", "energy_above_hull_meV_per_atom": 62, "magnetic_order": "none"}, "notes_on_the_results": {"notes": ["Every transition is moved up by 0.51 eV, which without the coupling would make the least direct gap 4.64 eV, as in HSE06. The coupling narrows r²SCAN's least direct gap by 0.71 eV, to 3.43 eV, which the shift makes 3.93 eV. It narrows r²SCAN's band gap by 0.86 eV, and the same change turns the 4.64 eV in HSE06 into 3.78 eV.", "The polarisations' onsets lie close together: their spread, from where one reaches 1 per μm to where all do, is 0.06 eV.", "Up to 11 eV, the mean ε₂, smoothed by 0.1 eV, has peaks of 2.8 at 4.5 eV, 5.0 at 5.9 eV and 4.1 at 7.2 eV.", "Without the coupling, by the same functional and shift, absorption would reach 1 per μm at 4.89 eV, which is 0.25 eV above its band gap of 4.64 eV; the spread between polarisations would be 0.19 eV; the index at 589 nm would be 1.94; the Abbe number would be 23.2; a film's efficiency would be 0.0%."]}, "run_times": {"this_property": ["r²SCAN single point, 2 runs (18 atoms): 13 s (16 k-points) and 22 s (64 k-points) on 4 vCPUs (Intel Xeon).", "r²SCAN single point with band energies (18 atoms, 16 k-points, bands at 30 k-points): 12 s on 16 vCPUs (Intel Xeon).", "r²SCAN single point with band energies (18 atoms, 16 k-points, bands at 3 k-points): 16 s on 4 vCPUs (Intel Xeon).", "HSE06 single point with band energies (18 atoms, 8 k-points, bands at 3 k-points): 15 s on 16 vCPUs (AMD EPYC).", "r²SCAN+SOC single point with band energies (18 atoms, 16 k-points, with a search for the band edges over many further k-points): 14 s on 16 vCPUs (AMD EPYC).", "r²SCAN+SOC single point with independent-particle optics (18 atoms, 32 k-points, 2,048-point k-mesh for the optics, 376 bands): 32 min on 16 vCPUs (Intel Xeon).", "r²SCAN single point with independent-particle optics (18 atoms, 32 k-points, 2,048-point k-mesh for the optics, 188 bands): 3.3 min on 16 vCPUs (Intel Xeon).", "r²SCAN single point with independent-particle optics (18 atoms, 36 k-points, 18-point k-mesh for the optics, 188 bands, k·p interpolation between the k-points): 2.2 min on 4 vCPUs (Intel Xeon).", "Together these used 9.7 vCPU-hours."]}}